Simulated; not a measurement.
{"formula": "C17H11AuClN5Pt", "space_group": "Cmc2_1", "property": "orbital make-up of the electronic states", "method": {"name": "r²SCAN+rVV10, with Löwdin's projections of the states", "program": "our DFT code", "known_error": "In our tests on 61 crystals, our DFT code and VASP agreed within 0.05 eV on a centre and 1 point on a share nine times in ten, but another choice of orbitals often changes a share by 10 to 60% of itself, and typically moves a centre by 0.1 eV, or by 0.3 for an early metal's d and 0.7 for a metal's p."}, "notes": ["Our DFT code projects the states on free atoms' orbitals, made orthogonal by Löwdin's method, and our own script averages over energy, so counts and shares are approximate.", "A shell's centre is the mean energy of the middle 80% of its filled states, over all its element's atoms, and its marks are the means around their 10% and 90% points. Its count includes its share of the bonds, so a formally empty shell has one too.", "What a shell has below the lowest energy that is counted, as in the 2s bands of N, O and F, is left out, so its count can be short.", "Energies are from the valence-band top, and states are counted down to −12 eV. A shell may have gaps between its marks, so its centre is a mean and needn't be a level. Weight in a distant band can pull a mark far out, and the centre too.", "The shares of the highest filled and the lowest empty state are means over any states that are degenerate with them. Those within 0.3 eV can differ, since a flatter band nearby can outweigh that state.", "The rest of the states lies in shells that aren't named, such as most elements' outer s, or in no orbital, as between the atoms. Most metals' empty p shells aren't projected on, so their neighbours' counts and shares take in part of that weight.", "These states are calculated without spin–orbit coupling, which would split Au 5d and Pt 5d.", "The remaining notes are on the crystal's structure and ground state.", "With spin–orbit coupling a gap in r²SCAN+rVV10 is usually too narrow, so it needn't be nearer the real one than the gap without."], "caution": "The crystal's structure or ground state is in some doubt; see the notes after the results.", "structure": {"cell": {"a": 6.308, "b": 13.207, "c": 19.86}, "sites": [["Pt", "4a", 0, 0.1423, 0.0012], ["Au", "4a", 0, 0.2971, 0.4756], ["C", "4a", 0, 0.003, 0.6197], ["C", "4a", 0, 0.0262, 0.6879], ["C", "4a", 0, 0.0517, 0.2347], ["C", "4a", 0, 0.1512, 0.212], ["C", "4a", 0, 0.1703, 0.1435], ["C", "4a", 0, 0.2082, 0.8549], ["C", "4a", 0, 0.2674, 0.6314], ["C", "4a", 0, 0.2719, 0.1146], ["C", "4a", 0, 0.28, 0.8039], ["C", "4a", 0, 0.3349, 0.9369], ["C", "4a", 0, 0.3507, 0.3227], ["C", "4a", 0, 0.3557, 0.009], ["C", "4a", 0, 0.3637, 0.1485], ["C", "4a", 0, 0.3818, 0.8208], ["C", "4a", 0, 0.4096, 0.8882], ["C", "4a", 0, 0.4494, 0.0408], ["C", "4a", 0, 0.4524, 0.1107], ["N", "4a", 0, 0.0926, 0.0976], ["N", "4a", 0, 0.2345, 0.9197], ["N", "4a", 0, 0.2734, 0.5727], ["N", "4a", 0, 0.2713, 0.0469], ["N", "4a", 0, 0.3258, 0.3792], ["H", "4a", 0, 0.0363, 0.2884], ["H", "4a", 0, 0.0613, 0.5813], ["H", "4a", 0, 0.1053, 0.7022], ["H", "4a", 0, 0.1277, 0.8452], ["H", "4a", 0, 0.2141, 0.2471], ["H", "4a", 0, 0.2569, 0.7515], ["H", "4a", 0, 0.3658, 0.2032], ["H", "4a", 0, 0.4399, 0.7823], ["H", "4a", 0, 0.4884, 0.9026], ["H", "4a", 0, 0.4745, 0.6357], ["H", "4a", 0, 0.4813, 0.5115], ["Cl", "4a", 0, 0.0125, 0.447]], "relaxed_in": "r²SCAN+rVV10", "starting_structure": "a measured one from the Crystallography Open Database"}, "values": {"filled_shells": {"Pt 5d": {"electrons_per_atom": 8.4, "centre_eV": -2.46, "lower_mark_eV": -6.4, "upper_mark_eV": -0.7}, "Au 5d": {"electrons_per_atom": 9.4, "centre_eV": -2.63, "lower_mark_eV": -5.6, "upper_mark_eV": -1.3}, "C 2p": {"electrons_per_atom": 2.6, "centre_eV": -5.27, "lower_mark_eV": -9.4, "upper_mark_eV": -1.8}, "N 2p": {"electrons_per_atom": 3.5, "centre_eV": -5.46, "lower_mark_eV": -9.4, "upper_mark_eV": -2.3}, "H 1s": {"electrons_per_atom": 0.7, "centre_eV": -6.47, "lower_mark_eV": -9.8, "upper_mark_eV": -4.2}, "Cl 3p": {"electrons_per_atom": 5.5, "centre_eV": -2.35, "lower_mark_eV": -3.9, "upper_mark_eV": -0.8}}, "shares_within_0.3_eV_of_the_valence_band_top_percent": {"Pt 5d": 41, "Au 5d": 24, "N 2p": 6, "C 2p": 2, "Cl 3p": 2, "the rest": 23}, "shares_within_0.3_eV_of_the_conduction_band_bottom_percent": {"C 2p": 60, "N 2p": 28, "Pt 5d": 4, "Cl 3p": 2, "the rest": 6}, "shares_of_the_highest_filled_state_percent": {"Pt 5d": 40, "Au 5d": 25, "N 2p": 7, "C 2p": 2, "Cl 3p": 2, "the rest": 24}, "shares_of_the_lowest_empty_state_percent": {"C 2p": 54, "N 2p": 30, "Pt 5d": 6, "Cl 3p": 3, "the rest": 7}}, "ground_state": {"method": "r²SCAN+rVV10", "program": "our DFT code", "energy_above_hull_meV_per_atom": 295, "magnetic_order": "none"}, "notes_on_the_results": {"notes": ["The remaining notes are on the crystal's structure and ground state.", "The ground state's band edges weren't searched for again with spin–orbit coupling, so its gap with that may be too wide.", "In our tests on crystals of molecules, so narrow a gap in r²SCAN+rVV10 was typically 25 to 40% narrower than HSE06's."]}, "run_times": {"this_property": ["Our DFT code, r²SCAN+rVV10 single point with density of states (72 atoms, 75 k-points, 300-point k-mesh for the density of states): 8.4 min on 16 vCPUs (Intel Xeon)."]}}